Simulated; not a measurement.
{"formula": "PdSe6I2", "space_group": "P-1", "property": "relaxed structure and formation energy", "method": {"name": "r²SCAN+rVV10", "program": "dft", "known_error": "On crystals of molecules or chains in our tests, it missed measured formation enthalpies by 0.07 eV per atom and volumes by 3% on average. Its competing phases and elements may have used any of our builds. Put on one zero, their energies agreed within 0.13 meV per atom in nine of ten, but about one magnetic run in fifty ended in another state."}, "notes": ["A learned potential took the relaxation's first steps, and DFT finished it. No distortion of lower symmetry was looked for, except any that an order of spins or orbitals brings, so the crystal may be unstable against one.", "The values with spin–orbit coupling rest on a further run, with no atom moved. All the others leave it out.", "The hull is built from a list of measured and predicted phases of these elements, in the same method. Most of those were relaxed by a learned potential and then loosely by DFT, which in a few left the potential's cell as it was.", "In our tests the cohesive energies of 22 transition metals missed by 0.4 eV per atom on average, and a compound carries its elements' errors in proportion.", "A label such as Se1 counts that element's sites, in the structure's order.", "The formation energy is relative to fcc Pd (ferromagnetic in r²SCAN+rVV10, unlike the real metal; the moments lower that metal by about 10 meV per Pd atom), trigonal Se and solid I₂."], "caution": "Some of these results are doubtful; see the notes after them.", "structure": {"cell": {"a": 4.477, "b": 7.734, "c": 8.305, "alpha": 65.01, "beta": 87.17, "gamma": 81.61}, "sites": [["Pd", "1a", 0, 0, 0], ["Se", "2i", 0.0757, 0.5177, 0.7504], ["Se", "2i", 0.1497, 0.7325, 0.2828], ["Se", "2i", 0.1629, 0.2184, 0.4928], ["I", "2i", 0.4202, 0.8199, 0.8689]], "relaxed_in": "r²SCAN+rVV10", "before_relaxation": {"source": "a calculated one, made by putting other elements into a structure from the Materials Project or the Crystallography Open Database and relaxing it with the learned potential PET-OMat", "space_group": "P-1", "cell": {"a": 5.012, "b": 7.841, "c": 8.496, "alpha": 64.86, "beta": 86.86, "gamma": 81.16}, "sites": [["Pd", "1a", 0, 0, 0], ["Se", "2i", 0.0554, 0.5253, 0.7459], ["Se", "2i", 0.143, 0.7313, 0.2766], ["Se", "2i", 0.1445, 0.2186, 0.5016], ["I", "2i", 0.3813, 0.8246, 0.8718]]}}, "values": {"formation_energy_eV_per_atom": -0.106, "energy_above_hull_meV_per_atom": 3, "cohesive_energy_eV_per_atom": 2.72, "band_gap_eV": 0.72, "gap_is_direct": true, "least_direct_gap_eV": 0.72, "density_g_per_cm3": 5.37, "volume_Å3_per_atom": 28.64, "magnetic_order": "none", "formation_energy_with_spin_orbit_eV_per_atom": -0.103, "band_gap_with_spin_orbit_eV": 0.71, "least_direct_gap_with_spin_orbit_eV": 0.71, "dimensions_of_bonding": 1, "is_polar": false, "nearest_neighbours_Å": {"Se–Se": 2.34, "Pd–Se": 2.43, "Pd–I": 2.64}, "neighbours": {"Pd": "2 Se at 2.43 Å and 4 I (2 at 2.64 and 2 at 3.53 Å) [PdSe₂I₂ square, angles 84 to 96°]", "Se1": "2 Se at 2.34 and 2.43 Å (98° apart)", "Se2": "2 Se at 2.40 and 2.43 Å and 1 Pd at 2.43 Å", "Se3": "2 Se at 2.34 and 2.40 Å (97° apart)", "I": "2 Pd at 2.64 and 3.53 Å (92° apart)"}, "lowest_mixture_of_other_formulas": [{"formula": "Se", "share_of_atoms": 0.37}, {"formula": "PdSe2", "space_group": "P-3m1", "share_of_atoms": 0.333, "formation_energy_eV_per_atom": -0.323, "structure_is_by_analogy": true}, {"formula": "SeI3", "space_group": "C2/m", "share_of_atoms": 0.296, "formation_energy_eV_per_atom": -0.006, "structure_is_from": "OQMD"}], "energy_above_that_mixture_meV_per_atom": 3}, "notes_on_the_results": {"notes": ["Through its 2 Se and 4 I, Pd shares edges with 2 Pd.", "The strongest bonds, judged by their lengths, form chains, and the shortest contact between those is Se–I at 3.46 Å.", "The PdSe₂ in the mixture lies 9 meV per atom below a measured form, which is in space group Pbca (COD 1539273).", "Only estimates put some other structures of this formula higher, so one may still be lower. They rest partly on a stored DFT result in the DFT code's r²SCAN, shifted by a fit to the scale of the DFT code's r²SCAN+rVV10, and partly on a structure that a learned potential relaxed, and DFT didn't.", "No moments survive from a start with parallel spins.", "The band gap is direct, at the zone-boundary point k = (0.5, 0.5, 0.5). Here k is in the reciprocal axes of the conventional cell.", "In our tests on compounds of Rh, Ir, Pd, Pt or Au with oxygen or a halogen, so narrow a gap in r²SCAN+rVV10 was typically 45 to 65% narrower than HSE06's, which may itself be too wide."]}, "run_times": {"relaxation_and_ground_state": ["r²SCAN+rVV10 single point, 2 runs (9 atoms): 12 s (192 k-points) and 17 s (45 k-points, spin-polarised) on 16 vCPUs (Intel Xeon).", "r²SCAN+rVV10 single point (9 atoms, 54 k-points): 18 s on 4 vCPUs (Intel Xeon).", "r²SCAN+rVV10 relaxation, 3 runs (9 atoms): from 16 s (84 k-points, 4 steps) to 35 s (45 k-points, 10 steps) on 16 vCPUs (Intel Xeon), summing to 69 s.", "r²SCAN+rVV10 single point with band energies, 3 runs (9 atoms, 96 k-points): from 12 s (bands at 45 k-points) to 27 s (bands at 287 k-points) on 16 vCPUs (Intel Xeon), summing to 55 s.", "r²SCAN+rVV10+SOC single point with band energies (9 atoms, 54 k-points, bands at 13 k-points): 25 s on 16 vCPUs (Intel Xeon).", "Together these used 49 vCPU-minutes."]}}